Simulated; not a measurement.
{"step": "SiH3N(CH3)2* → N(CH3)2* + SiH3*", "covered_by": "Si*, 12 in the cell, or 7.6 a nm²", "face": "IrSi(011)", "about": "Part of a network of reactions for the thermal atomic layer deposition of IrSi on itself. The slab was cut from the crystal at rev-vdW-DF2's lattice (a = 5.556, b = 3.295, c = 6.265 Å), and is 7.4 Å thick, with its lowest 50% of atoms held and Si outermost. In rev-vdW-DF2 it had the lowest surface energy, by only 1 to 3%, of 38 endings of 9 low-index faces that aren't polar, each in its smallest cell, at chemical potentials midway between those of the film's equilibria with its two neighbouring solids. In rev-vdW-DF2's tests of this slab with Cl, CO and an adatom, a finer k-mesh than the energies' moved an energy of adsorption by up to 0.03 eV (1.6%), and more held layers by 0.07 eV (4.1%), where the percentages are of those energies' mean size.", "method": "Plane-wave PAW DFT in our DFT code. rev-vdW-DF2 made the structures and vibrations, from starts that learned potentials proposed, and r²SCAN+rVV10, optB88-vdW and RPBE are single points on those structures. optB88-vdW is close kin to rev-vdW-DF2, so their agreement shows little. RPBE has no dispersion, so it binds large fragments too weakly, to the slab and to each other. A star marks what is adsorbed. Energies are electronic, with no zero-point energy unless they say so. PET-MAD ran with D3 dispersion. The slab is Ir48Si48, with its lowest 48 atoms held, in a cell of 1.57 nm² by 25 Å, with a dipole correction. Its k-mesh is 2×2 shifted for structures and 2×2 shifted for energies, which are extrapolated from a Gaussian smearing of 0.2 eV. Each energy had a search for lower electronic states. rev-vdW-DF2's also tested for a magnet, and the other methods have spin only where it found one. In a bond or a structure the slab's atoms are marked (s) and the layer's (l), and z is from the slab's highest atom under the layer alone. Atoms count as bonded within 1.22 times the sum of their covalent radii plus 0.1 Å, and hollows of different stacking aren't told apart. Wavenumbers are with the slab held still, so by the reduced mass the stretch of a bond to one of its atoms is too low, by up to about half where that atom is much the lighter. The layer is held still too, so the stretch of a heavy atom's bond to one of its light atoms can be several times too low. The layer serves as the surface. Its atoms stay near their places in the lowest arrangement found in which all touch the slab, and none of the slab's moves by over about 1.8 Å. Each energy is taken against that layer alone. Whatever the equation names is added to the whole layer. Whether such a layer would form, or last at a process's temperature, isn't tested here. Each reactant and product is at its lowest found, in a cell of its own with the whole layer. But SiH3N(CH3)2* was sought by landing the free molecule, so a lower form may lie behind a barrier. A path may pass through such a form, and the values still count from the given one.", "the_layer_alone_in_rev-vdW-DF2": {"copies_by_their_bonds": {"Si to 2 Ir and 1 Si": 8, "Si to 2 Ir": 4}, "contacts_of_bonding_length_between_copies": {"Si–Si": 12}}, "search": "The learned potential PET-MAD began 18 scans and 40 guesses with the bonds half made, and refined the lowest. DFT tried 3 of its lowest paths, and a lower one may exist. Moves between sites are taken to be faster than the step.", "known_errors": ["Against 15 barriers of small molecules on Ru, Rh, Ir and NiAl, derived from measurements (three are those of functionals that match molecular beams, one of them RPBE), the mean absolute error was 0.41 eV (46% of the mean size) in rev-vdW-DF2, 0.50 (55%) in r²SCAN+rVV10, 0.35 (39%) in optB88-vdW and 0.16 (18%) in RPBE. On average rev-vdW-DF2 put the 7 from the gas 0.56 eV (77%) too low, the 5 splittings on the surface 0.29 eV (31%) too low and the 3 recombinations 0.28 eV (22%) too high. In rev-vdW-DF2, 29 differences between them of over 0.2 eV (0.87 on average) were 58% off, and 86% had the right sign. So rev-vdW-DF2 missed our pass mark (0.2 eV and 25%, with differences under 50% off and 85% right in sign). RPBE met it. Trends between faces are barely tested. No measured case had a halogen, a precursor or a large ligand, or was on Mo or a silicide.", "That check is of clean faces. Among spectators only two values were checked, water's binding among O on Ru and CO's barrier to burning among O on Rh (with 0.44 of a layer, against the measured 0.5), and the mean absolute error was 0.18 eV (20% of the mean size) in rev-vdW-DF2, 0.33 (37%) in r²SCAN+rVV10, 0.18 (21%) in optB88-vdW and 0.27 (30%) in RPBE. These are too few for a pass.", "A lower arrangement may exist. A fragment that is no step's reactant has seldom had such a start.", "Of 161 random states and tops on covered faces, a search twice as long from another seed found one lower by over 0.1 eV for 29 (18%), by 1.12 eV at most, and only a higher one for 25. It found one for 1 of the 2 that had none.", "In 14 random cases with no spin in the narrower cells, VASP's r²SCAN+rVV10 gave the saddles' heights over their two ends within 0.008 eV of this program's on average (1.0% of their mean size), and 0.04 eV at worst."], "outcome": "The top is a saddle that was converged on DFT's forces, with a negative curvature along its mode. DFT relaxations from its two sides gave the structures before and after it. Those could stop at 0.05 eV/Å, so either may be a shelf and no true minimum.", "top_above_the_reactants_eV": {"covered": {"rev-vdW-DF2": 0.4, "r²SCAN+rVV10": 0.42, "optB88-vdW": 0.39, "RPBE": 0.33, "range": "0.09 eV, 23% of their mean size (0.03 eV without RPBE)"}}, "top_above_the_free_molecule_eV": {"covered": {"rev-vdW-DF2": -0.58, "r²SCAN+rVV10": -0.67, "optB88-vdW": -0.63, "RPBE": 0.39, "range": "1.06 eV, 187% of their mean size (0.09 eV without RPBE)", "signs": "differ, but only by RPBE's"}}, "rates": {"about": "By transition-state theory, at kT/h over the highest in free energy of the top and the two sides, with no tunnelling, diffusion or count of equivalent paths. Where two fragments meet, a constant is per site, and is to be multiplied by both coverages. The adsorbate's atoms vibrate harmonically on a rigid slab, with imaginary modes and those under 50 cm⁻¹ raised to that, which understates the entropy of what is loosely bound. They leave out the layer's own vibrations and the entropy of its arrangements. The products apart have no energy here, so no rise to them is counted.", "°C": [200, 300, 400], "forward": {"rev-vdW-DF2_zero_point_change_to_the_top_eV": -0.06, "rev-vdW-DF2_prefactor_over_the_top_at_300_°C_per_s": "1.8e+12", "log10_rate_constant_per_s": {"rev-vdW-DF2": [8.6, 9.3, 9.7], "r²SCAN+rVV10": [8.3, 9.0, 9.5], "optB88-vdW": [8.7, 9.3, 9.8], "RPBE": [9.3, 9.8, 10.2], "range": [1.0, 0.8, 0.7], "range_without_RPBE": [0.4, 0.3, 0.3]}}, "from_the_gas": {"about": "Of an ideal gas that is trapped at every collision, and then either leaves or takes this step, on 15 sites a nm².", "collisions_per_site_and_s_at_10_Pa": [9300.0, 8500.0, 7800.0], "log10_chance_per_collision": {"rev-vdW-DF2": [-0.2, -0.7, -1.2], "r²SCAN+rVV10": [0.0, -0.2, -0.7], "optB88-vdW": [-0.1, -0.4, -0.9], "RPBE": [-10.0, -9.1, -8.5], "range": [10.0, 8.9, 7.8], "range_without_RPBE": [0.2, 0.5, 0.5]}}}, "in_rev-vdW-DF2": {"apart": {"SiH3N(CH3)2*": "N to 1 Si", "SiH3*": "Si to 1 Si"}, "along_the_path": {"before": {"eV_against_the_top_on_the_structures_mesh": -0.29, "parting_N5–Si10_Å": 1.83, "bonded": "N to 1 Si"}, "top": {"eV_against_the_top_on_the_structures_mesh": 0.0, "parting_N5–Si10_Å": 2.53, "bonded": "N to 1 Si; Si to 1 Si"}, "after": {"eV_against_the_top_on_the_structures_mesh": -0.66, "parting_N5–Si10_Å": 3.63, "bonded": "N to 1 Si; Si to 1 Si"}}, "at_the_top": {"bonds_to_the_slab_Å": {"N5–Si(l)": [1.81], "Si10–Si(l)": [2.4]}, "own_bonds_Å": {"C1–N5": 1.47, "N5–C6": 1.47, "Si10–H11": 1.49, "Si10–H12": 1.5, "Si10–H13": 1.51}, "bader_charge_e": -0.44, "bader_charges_e": {"C1": 0.32, "N5": -1.38, "C6": 0.31, "Si10": 2.17}, "work_function_eV": {"the_layer_alone": 4.72, "with_it": 4.2}, "wavenumbers_cm-1": "108i 73 107 118 172 186 220 223 256 275 302 325 495 561 748 758 819 896 904 1031 1074 1122 1131 1214 1387 1410 1421 1434 1439 1456 1984 2105 2130 2893 2895 2953 2957 2987 3004", "structure_Å": "C1 0.00 0.00 4.31; H2 0.58 -0.16 5.23; H3 -1.07 0.04 4.57; H4 0.29 0.97 3.88; N5 0.30 -1.07 3.35; C6 0.04 -2.40 3.92; H7 0.65 -2.54 4.83; H8 0.31 -3.18 3.19; H9 -1.02 -2.53 4.19; Si10 2.76 -1.05 2.76; H11 2.22 -2.39 2.37; H12 3.19 -1.01 4.19; H13 2.28 0.30 2.30; Si(l) -0.30 -0.93 1.64; Si(l) 4.42 -1.20 1.02"}}, "notes": ["SiH3N(CH3)2* is taken as it lands from the gas, with no full bond from its Si to the slab. A form with one may be much lower, and may be the one in which it lands on another face.", "The clean face's top is no saddle."], "doubts": ["Some of these results are doubtful; see the notes after them."], "notes_on_the_results": {"doubts": ["SiH3N(CH3)2* on the clean face has a pose 0.61 eV lower in rev-vdW-DF2 that counts as broken, though its Si–H distance is only 2.02 Å, so its energy depends on where a bond is taken to end.", "In rev-vdW-DF2 1 of 5 starts of SiH3N(CH3)2* on the clean face didn't stay as they were. The lowest of those became SiH2N(CH3)2* + H*, 0.61 eV below the given state, which may be short-lived.", "On PET-MAD 19 of 112 starts of SiH3N(CH3)2* on the clean face broke up, so it may split as it lands. Its state is only the lowest that stayed whole.", "In rev-vdW-DF2 2 of 5 starts of SiH3* on the clean face didn't stay as they were. The lowest of those became SiH2* + H*, 0.30 eV below the given state, which may be short-lived."]}, "run_times": ["a search for a fragment's layers with the learned potential PET-MAD (132 atoms): 5,184 s on 16 vCPUs (AMD EPYC).", "anneals by molecular dynamics, and relaxations with a learned potential, and not DFT (108 atoms): 85 s on one shared H100.", "relaxations with a learned potential, and not DFT (108 atoms): 2 s on one shared H100.", "rev-vdW-DF2 relaxation of a slab in our DFT code, 5 runs (108 atoms): 117 to 162 s each on 16 vCPUs (AMD EPYC, Intel Xeon).", "rev-vdW-DF2 single point on a slab in our DFT code, with a search for lower electronic states, 4 runs (108 to 121 atoms): 108 to 373 s each on 16 vCPUs (AMD EPYC, Intel Xeon).", "a search for a fragment's poses with the learned potential PET-MAD (121 atoms): 1,061 s on 16 vCPUs (AMD EPYC).", "a search for a step's saddles with the learned potential PET-MAD (121 atoms): 1,854 s on 16 vCPUs (Intel Xeon).", "rev-vdW-DF2 search for a saddle and its ends in our DFT code, with the learned potential PET-MAD choosing the steps (121 atoms): 2,381 s on 16 vCPUs (Intel Xeon).", "r²SCAN+rVV10 single point on a slab in our DFT code, with a search for lower electronic states, 2 runs (108 to 121 atoms): 137 to 164 s each on 16 vCPUs (AMD EPYC).", "optB88-vdW single point on a slab in our DFT code, with a search for lower electronic states, 2 runs (108 to 121 atoms): 41 to 44 s each on 16 vCPUs (AMD EPYC).", "RPBE single point on a slab in our DFT code, with a search for lower electronic states, 2 runs (108 to 121 atoms): 48 to 56 s each on 16 vCPUs (AMD EPYC).", "rev-vdW-DF2 force constants of an adsorbate by finite differences in our DFT code, 3 runs (121 atoms): 654 to 917 s each on 16 vCPUs (AMD EPYC, Intel Xeon)."]}